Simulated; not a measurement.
{"formula": "C16H18ClNO2S", "space_group": "P-1", "property": "Bader charges", "method": {"name": "r²SCAN+rVV10, with Bader's analysis of the density", "program": "our DFT code", "known_error": "In our tests on over 100 crystals, our DFT code's and VASP's mean charges of an element differed by 0.01 e in the median, and by about 0.3 e at most, in perchlorates, where our DFT code's match a calculation with all the electrons."}, "notes": ["Sites are numbered by element in the order of the structure's list, and are given only where an element's atoms differ by 0.05 e or more.", "A Bader charge is not an oxidation state: in a salt it's usually smaller, and in an alloy it also counts how the atoms share the space.", "Our own script averages the atoms' charges, and gives any maximum of the density on a bond between two like atoms of a non-metal or metalloid to those atoms.", "The remaining notes are on the crystal's structure and ground state.", "In a crystal of molecules, the gap in r²SCAN+rVV10 was typically 35 to 45% narrower than by G₀W₀ in our tests."], "values": {"mean_charges_e": {"C": 0.09, "H": 0.08, "O": -1.29, "N": -1.31, "S": 1.32, "Cl": -0.31}, "charges_of_unlike_sites_e": {"C1": -0.08, "C2": -0.02, "C3": 0.38, "C4": -0.07, "C5": 0.01, "C6": 1.56, "C7": 0.0, "C8": -0.12, "C9": 0.04, "C10": 0.09, "C11": -0.02, "C12": -0.02, "C13": -0.23, "C14": -0.04, "C15": -0.04, "C16": -0.02, "H1": 0.49, "H2": 0.0, "H3": 0.07, "H4": 0.03, "H5": 0.04, "H6": 0.08, "H7": 0.03, "H8": 0.08, "H9": 0.01, "H10": 0.04, "H11": 0.02, "H12": 0.05, "H13": 0.09, "H14": 0.12, "H15": 0.09, "H16": 0.08, "H17": 0.05, "H18": 0.07, "O1": -1.34, "O2": -1.24}, "mean_basin_volumes_Å3": {"C": 9.5, "H": 6.4, "O": 17.3, "N": 12.9, "S": 14.5, "Cl": 29.8}}, "structure": {"cell": {"a": 8.28, "b": 9.883, "c": 10.211, "alpha": 114.67, "beta": 92.41, "gamma": 97.94}, "sites": [["C", "2i", 0.0004, 0.1403, 0.2077], ["C", "2i", 0.0158, 0.4249, 0.7675], ["C", "2i", 0.0365, 0.6924, 0.1754], ["C", "2i", 0.0979, 0.8234, 0.875], ["C", "2i", 0.0918, 0.8609, 0.6673], ["C", "2i", 0.1664, 0.1493, 0.8306], ["C", "2i", 0.1921, 0.7344, 0.6443], ["C", "2i", 0.2304, 0.0047, 0.74], ["C", "2i", 0.256, 0.7981, 0.8062], ["C", "2i", 0.3433, 0.958, 0.8332], ["C", "2i", 0.3709, 0.3049, 0.5889], ["C", "2i", 0.413, 0.5529, 0.1574], ["C", "2i", 0.4121, 0.2251, 0.6663], ["C", "2i", 0.438, 0.4572, 0.6403], ["C", "2i", 0.4527, 0.4719, 0.234], ["C", "2i", 0.4804, 0.7046, 0.2065], ["H", "2i", -0.004, 0.1001, 0.6591], ["H", "2i", -0.0057, 0.3741, 0.6492], ["H", "2i", 0.0196, 0.8571, 0.574], ["H", "2i", 0.0547, 0.4832, 0.1906], ["H", "2i", 0.0062, 0.644, 0.0582], ["H", "2i", 0.0764, 0.8231, 0.9785], ["H", "2i", 0.1145, 0.6235, 0.6053], ["H", "2i", 0.1182, 0.105, 0.1853], ["H", "2i", 0.1463, 0.4717, 0.7989], ["H", "2i", 0.1687, 0.7318, 0.2006], ["H", "2i", 0.2891, 0.7306, 0.5739], ["H", "2i", 0.334, 0.7361, 0.8403], ["H", "2i", 0.2865, 0.2478, 0.4906], ["H", "2i", 0.3585, 0.0401, 0.9459], ["H", "2i", 0.3302, 0.4956, 0.0582], ["H", "2i", 0.3982, 0.3538, 0.1938], ["H", "2i", 0.4042, 0.5202, 0.5816], ["H", "2i", 0.451, 0.7663, 0.1452], ["O", "2i", 0.1943, 0.0058, 0.4754], ["O", "2i", 0.2259, 0.2324, 0.956], ["N", "2i", 0.0423, 0.1758, 0.7611], ["S", "2i", 0.3316, 0.026, 0.5855], ["Cl", "2i", 0.4477, 0.0513, 0.2165]], "relaxed_in": "r²SCAN+rVV10", "starting_structure": "a measured one from the Crystallography Open Database"}, "ground_state": {"method": "r²SCAN+rVV10", "program": "our DFT code", "energy_above_hull_meV_per_atom": 233, "magnetic_order": "none"}, "notes_on_the_results": {"notes": ["The basins leave out 4% of the cell, where the density is under 0.001 electrons per bohr³."]}, "run_times": {"this_property": ["Our DFT code, r²SCAN+rVV10 single point with Bader charges (78 atoms, 60 k-points): 53 s on 16 vCPUs (AMD EPYC)."]}}